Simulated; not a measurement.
{"formula": "La3Au2N", "space_group": "C2/c", "property": "electric field gradients and quadrupole couplings", "method": {"name": "r²SCAN", "program": "dft", "known_error": "These runs use's own PAW data, which differ from the ground state's."}, "notes": ["The gradients are for atoms at rest. Vzz is the tensor's principal value of largest size. A coupling is the size of eQVzz/h, for the isotope's tabulated quadrupole moment Q (Stone, IAEA, INDC(NDS)-0833, 2021). A site's number counts its element's sites in the structure's order.", "Spin–orbit coupling is left out, which can move the gradients at and beside Au. In our tests it moved some heavy elements' by next to nothing, and Bi's in Bi₂Se₃ by over half."], "caution": "Some of these results are doubtful; see the notes after them.", "structure": {"cell": {"a": 12.037, "b": 7.458, "c": 7.268, "beta": 106.02}, "sites": [["La", "4e", 0, 0.1026, 0.25], ["La", "8f", 0.1364, 0.4336, 0.9835], ["Au", "8f", 0.1744, 0.1728, 0.6418], ["N", "4e", 0, 0.4186, 0.25]], "relaxed_in": "r²SCAN", "starting_structure": "a calculated one from the Alexandria database"}, "values": {"sites": {"La1": {"Vzz_1e21_V_per_m2": -21.5, "asymmetry": 0.51, "isotope": "139La", "quadrupole_coupling_size_MHz": 107, "highest_NQR_line_MHz": 22.4}, "La2": {"Vzz_1e21_V_per_m2": -10.4, "asymmetry": 0.37, "isotope": "139La", "quadrupole_coupling_size_MHz": 52.0, "highest_NQR_line_MHz": 11.0}, "Au": {"Vzz_1e21_V_per_m2": 29.5, "asymmetry": 0.14, "Vzz_axis": "towards a neighbouring La", "isotope": "197Au", "quadrupole_coupling_size_MHz": 391, "highest_NQR_line_MHz": 196}, "N": {"Vzz_1e21_V_per_m2": 2.85, "asymmetry": 0.12, "isotope": "14N", "quadrupole_coupling_size_MHz": 1.41, "highest_NQR_line_MHz": 1.1}}}, "ground_state": {"method": "r²SCAN", "program": "dft", "energy_above_hull_meV_per_atom": 76, "magnetic_order": "none"}, "notes_on_the_results": {"notes": ["Among the atoms of Au, Vzz lies along 2 different directions.", "By Löwdin's projections in the DFT code, Au's d orbitals hold 9.61 electrons, and dxy + dx²−y² − (dxz + dyz)/2 − dz² is +0.02, with z along the axis of Vzz. These counts move charge from anions to cations, so they compare only between sites with like neighbours, and to about 0.03 electron. A positive imbalance makes Vzz more positive, but uneven p orbitals, which aren't counted, often outweigh it.", "The gradient at Au is less sure than the known error says. Those of linear gold(I) were 11 to 38% too small, and those of square-planar gold(III) up to 1.9 mm/s off, most of all where the measured one is near zero.", "At La1, La2 and N, a coarser mesh of k-points may change the gradient by up to a quarter, or by 0.04 × 10²¹ V/m² where it is small.", "The remaining notes are on the crystal's structure and ground state.", "Another structure of this formula, one from Alexandria in space group Cmcm, lies 51 meV per atom below the crystal."]}, "run_times": {"this_property": ["r²SCAN single point with electric field gradients (12 atoms, 576 k-points): 2.0 min on 4 vCPUs (Intel Xeon).", "r²SCAN single point with electric field gradients on a coarser k-mesh as a check (12 atoms, 294 k-points): 50 s on 4 vCPUs (Intel Xeon).", "r²SCAN single point (12 atoms, 294 k-points): 38 s on 16 vCPUs (Intel Xeon).", "Together these used 21 vCPU-minutes."]}}